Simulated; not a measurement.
{"formula": "CoBr2", "space_group": "P-3m1", "property": "relaxed structure and ground state", "method": {"name": "LAK", "program": "VASP 6.6.1", "in_general": "The crystal is relaxed with density functional theory in VASP, a plane-wave PAW code, using LAK, a meta-GGA functional, with spin. DFT starts from a learned potential's guess (PET-MAD or PET-OMat) where that lies near the starting structure, and from the starting structure too where the guess goes far. A few collinear magnetic orders are tried wherever a moment survives, and the relaxation keeps the starting symmetry unless such an order lowers it. All this is at 0 K, for perfectly ordered crystals, without zero-point energy, spin–orbit coupling, a Hubbard U or long-range dispersion forces. VASP gives the energies, forces and stresses, and our own optimiser moves the atoms and the cell, with the stress corrected for the finite cutoff."}, "caution": "Some of these results are doubtful; see the notes after them.", "values": {"volume_Å3_per_atom": 26.04, "density_g_per_cm3": 4.65, "formation_energy_eV_per_atom": -0.731, "band_gap_eV": 1.79, "least_direct_gap_eV": 1.85, "magnetic_order": "antiferromagnetic", "net_spin_moment_μB_per_formula_unit": 0.0, "largest_atomic_spin_moment_μB": 2.63}, "structure": {"cell": {"a": 3.815, "c": 6.2}, "sites": [["Co", "1a", 0, 0, 0], ["Br", "2d", "1/3", "2/3", 0.2319]], "relaxed_in": "LAK", "starting_structure": "a calculated one from the Materials Project", "before_relaxation": {"space_group": "P-3m1", "cell": {"a": 3.743, "c": 6.413}, "sites": [["Co", "1a", 0, 0, 0], ["Br", "2d", "1/3", "2/3", 0.222]]}}, "measured": ["Measured at an unlisted temperature: a = 3.728 Å and c = 6.169 Å (Wilkinson et al., Physical Review, 1959; COD 9016149). The relaxed volume is 5.2% larger. Only the cell is compared, since that entry's coordinates are uncertain."], "notes_on_the_results": {"notes": ["Relaxed CoBr₂: space group P-3m1, 3 atoms in the primitive cell, 26.04 Å³ per atom, 4.65 g/cm³", "Neighbours: Co has 6 Br at 2.63 Å [CoBr₆ octahedron]. Br has 3 Co at 2.63 Å. The shortest Co–Co distance is 3.81 Å.", "The strongest bonds, judged by their lengths, form layers, and the shortest contact between those is Br–Br at 3.99 Å.", "Formation energy: −0.731 eV per atom, from ferromagnetic fcc Co (space group Fm-3m; LAK puts this form 66 meV per atom lower than hcp Co) and solid Br₂ (space group Cmce).", "Magnetism: undecided, since the lowest states are too close to rank with confidence. One has a net moment of 3.0 μB per formula unit, and the results here are for another, which is antiferromagnetic, with no net moment. Spins are parallel out to 3.81 Å, and opposed in all of the Co–Co pairs at 6.20 Å and in none at 6.61 Å. The spins form alternating (001) layers, 6.2 Å apart. The moments within atomic spheres, whose radii are about 0.4 of each atom's shortest bond and so grow with it, are Co ±2.63, Br ±0.14 μB.", "This is the lowest state found from seven collinear starts. On the structure relaxed from parallel spins, rougher runs with fewer k-points give the states these energies in meV per Co, by the share of Co–Co pairs that are opposed: this order (none at 3.82 Å, all at 6.15 Å and none at 6.62 Å), −2.9; parallel, 0; 2/3 at 3.82 Å, all at 6.15 Å and 1/3 at 6.62 Å, +0.2; 2/3 at 3.82 Å, all at 6.15 Å and 2/3 at 6.62 Å, +3.3. With each relaxed and with the full k-points, this state lies 1.8 meV per Co below parallel spins. The list leaves out further states, from +5.3 up.", "Band gap (LAK): 1.79 eV, indirect. The least direct gap is 1.85 eV. That is in the zone of the magnetic cell, which is twice as large as the crystal's primitive cell and folds its bands."]}, "run_times": {"this_calculation": ["VASP, LAK single point, 12 runs: from 42 s (3 atoms, 75 k-points, light settings) to 26 min (6 atoms, 144 k-points, spin-polarised) on 4 vCPUs (AMD EPYC), summing to 72 min.", "The learned potential PET-OMat, finite-difference Hessian to precondition DFT's relaxation, 4 runs: from 9 s (3 atoms) to 10 s (6 atoms) on 4 vCPUs (AMD EPYC), summing to 38 s.", "VASP, LAK relaxation, 2 runs (3 atoms, 75 k-points, spin-polarised): 3.2 min (3 steps) and 12 min (9 steps) on 4 vCPUs (AMD EPYC).", "VASP, LAK relaxation, 3 runs (spin-polarised): from 2.2 min (3 atoms, 288 k-points, 3 steps) to 45 min (6 atoms, 144 k-points, 7 steps) on 16 vCPUs, summing to 54 min.", "VASP, LAK single point with band energies (6 atoms, 144 k-points, bands at 88 k-points, spin-polarised): 4.7 min on 16 vCPUs (AMD EPYC).", "Together these used 22 vCPU-hours."]}}